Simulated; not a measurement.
{"material": "P6₃/mmc Tm(10-10) on C2/m NbSb₂(20-1)", "family": "joints between two conductors", "design": {"substrate": "NbSb2", "film": "Tm", "fit": 1}, "method": "One abrupt interface between two stoichiometric slabs in vacuum, at 0 K, with the film strained to the substrate. Indices are on the axes of each space group's standard setting. Each crystal was relaxed beforehand in r²SCAN+rVV10 in VASP. The learned potential PET-MAD ranked its faces and endings, and with D3 chose the arrangement, and but for magnetic metals and some other magnets set the film's thinning and inner displacements and each slab's far face, which DFT holds as they are. r²SCAN+rVV10 in our DFT code (PAW, 480 eV, dipole correction) relaxed up to 6 Å on each side of the interface, and the same atoms of each slab alone, for up to three pairs of endings. The values are those of the pair with the highest work of separation less the cost of its two cuts, which is the potential's less what the bare slabs gain in DFT.", "check_against_measurements": {"summary": "The works were compared with published values for 30 pairs. The 6 pairs of solid elements, whose values rest on estimated surface energies, were 0.27 J/m² off (root mean square), but the 24 of a metal on a carbide, nitride or boride, mostly measured as liquid drops and then raised by 28% (the median by which the solid metals' calculated surface energies exceed their liquids' measured surface tensions), were 1.3 J/m² too high on average, and their differences hardly beat predicting none (1.15 against 1.26 J/m²). The work functions of 41 faces, nearly all of elements, were 0.31 eV off, and 0.11 eV too low on average. Works between other compounds, and the distance, are unchecked. About a fifth of the library was added after this comparison: most of its magnets, ordered alloys and semimetals, every crystal of over 24 atoms, and those with Pr, Nd or a noble gas.", "properties": {"work of separation": {"bar": "missed, with an error in a change of 1.18 J/m², against a bar of 0.45 and 1.44 for predicting no change", "least_change_taken_as_resolved": "1.45 J/m²"}, "contact potential": {"bar": "missed, with an error in a change of 0.41 eV, against a bar of 0.30 and 0.82 for predicting no change", "least_change_taken_as_resolved": "0.45 eV"}}}, "known_limit": "Where our DFT code holds a lanthanide's 4f shell in the core, it uses pslibrary's PAW files with an added f projector. That projector was set by agreement with VASP, so a repeat in VASP isn't wholly independent.", "warnings": ["The 4f electrons of Tm are held in the core, as for a trivalent atom, by pslibrary's PAW files with an added f projector that was set by agreement with VASP.", "Nothing tests how far the two crystals would react in time, or whether this interface could be grown. Other faces, endings or oxygen contents can give very different values."], "caution": "Some of these results are doubtful; see the notes after them.", "substrate": {"formula": "NbSb2", "space_group": "C2/m", "lattice_lengths_A": [10.262, 3.658, 8.371], "face": "(20-1)", "cells_in_the_ending": 1, "outer_planes_before_relaxing": "Sb, Sb at 0.3 Å, Nb at 1.0 Å, Nb at 2.1 Å", "on_the_relaxed_bare_face": "each element's outermost atom lies at a depth of 0.0 Å for Sb and 0.9 Å for Nb", "bare_work_function_eV": 4.81}, "film": {"formula": "Tm", "space_group": "P6_3/mmc", "lattice_lengths_A": [3.548, 3.548, 5.491], "face": "(10-10)", "cells_in_the_ending": 1, "outer_planes_before_relaxing": "Tm, Tm at 1.0 Å", "note": "The lattice lengths are the unstrained crystal's, and the bare levels the strained film's.", "bare_work_function_eV": 3.59}, "fit": "4 cells of Tm(10-10) on 3 of NbSb₂(20-1), with [2-423] along [132], in 80.2 Å² and 86 atoms; the film is strained by +2.9% and −0.1% in the plane and −1.1% along its normal", "values": {"work_of_separation_J_per_m2": 2.63, "shortest_distance_across_A": 2.84, "contact_potential_eV": -1.23}, "standard_errors": {}, "definitions": {"work_of_separation_J_per_m2": "The energy to part the interface into two relaxed slabs, with the film still strained.", "shortest_distance_across_A": "The shortest distance between an atom of the substrate and one of the film.", "contact_potential_eV": "The film's work function less the substrate's, on the bare faces that join."}, "search": ["the learned potential PET-MAD, with D3's dispersion, relaxed 32 placings, and has a work of separation of 2.72 J/m² for this one", "NbSb₂ ends, before relaxing and in one cell of its face, in Sb, Sb at 0.3 Å, Nb at 1.0 Å, Nb at 2.1 Å", "Tm ends, before relaxing and in one cell of its face, in Tm, Tm at 1.0 Å", "the potential has no spin, and was given Y in place of Tm"], "other_endings": [], "bonding": "shortest distance across 2.84 Å (Tm–Sb, the film's atom first); contacts within 1.17 times their covalent radii and 0.7 Å of both atoms' shortest: Tm–Sb 23.7 per nm² at 2.84–3.52 Å, Tm–Nb 2.5 per nm² at 3.23 Å", "structure": {"cell_A": [[-5.487, -7.305, 0.0], [5.487, -7.305, 0.0], [0.0, 0.0, 40.32]], "symbols": "Sb Sb Nb Nb Sb Sb Sb Sb Nb Nb Sb Sb Sb Sb Nb Nb Sb Sb Sb Sb Nb Nb Sb Sb Sb Sb Nb Nb Sb Sb Sb Sb Nb Nb Sb Sb Sb Sb Nb Nb Sb Sb Sb Sb Nb Nb Sb Sb Sb Sb Nb Nb Sb Sb Tm Tm Tm Tm Tm Tm Tm Tm Tm Tm Tm Tm Tm Tm Tm Tm Tm Tm Tm Tm Tm Tm Tm Tm Tm Tm Tm Tm Tm Tm Tm Tm", "substrate_atoms": 54, "positions_from_the_learned_potential_A": [[3.65, -8.09, 7.31], [-1.83, -4.89, 7.56], [-0.01, -2.78, 8.38], [-1.83, -7.18, 9.48], [-0.01, -5.09, 10.03], [3.65, -9.25, 10.41], [0.0, -0.05, 12.39], [0.0, -4.21, 12.71], [3.66, -9.43, 13.34], [0.0, -6.5, 14.5], [-1.83, -4.41, 15.13], [0.0, -1.27, 15.45], [-0.01, -6.65, 17.38], [-1.99, -3.57, 17.87], [-0.07, -1.51, 18.4], [-1.91, -5.94, 19.42], [-0.01, -3.8, 20.29], [3.56, -7.78, 20.41], [-3.66, -8.09, 7.31], [1.82, -4.89, 7.56], [-1.84, -10.09, 8.38], [1.82, -7.18, 9.48], [3.65, -5.09, 10.03], [-3.66, -9.25, 10.41], [-1.83, -7.35, 12.39], [-1.83, -11.51, 12.71], [-3.66, -9.43, 13.34], [3.66, -6.5, 14.5], [1.83, -4.41, 15.13], [-1.83, -8.57, 15.45], [3.67, -6.65, 17.38], [1.83, -3.53, 17.76], [-1.76, -8.81, 18.4], [1.83, -5.77, 19.51], [-1.82, -11.1, 20.28], [-3.66, -8.04, 20.49], [-0.01, -8.09, 7.31], [-0.0, -12.2, 7.56], [1.82, -10.09, 8.38], [-0.0, -14.48, 9.48], [-3.66, -5.09, 10.03], [-0.0, -9.25, 10.41], [1.83, -7.35, 12.39], [1.83, -11.51, 12.71], [-0.0, -9.43, 13.34], [-3.66, -6.5, 14.5], [0.0, -11.72, 15.13], [1.83, -8.57, 15.45], [-3.66, -6.78, 17.38], [0.16, -10.87, 17.87], [1.83, -8.65, 18.29], [0.09, -13.25, 19.42], [1.83, -11.86, 21.22], [0.1, -7.79, 20.41], [-3.66, -9.25, 33.01], [-0.91, -11.08, 31.92], [-3.65, -7.42, 29.92], [-0.91, -9.25, 28.87], [-3.66, -9.24, 26.59], [-0.99, -11.1, 25.69], [-3.67, -7.21, 23.57], [-1.18, -9.27, 22.61], [-3.66, -5.6, 33.01], [-0.91, -7.43, 31.92], [1.83, -11.07, 29.92], [-0.91, -5.6, 28.87], [-3.66, -5.61, 26.77], [-0.87, -7.42, 25.6], [1.82, -10.93, 23.95], [-0.94, -5.59, 22.47], [1.83, -9.25, 33.01], [-0.91, -3.78, 31.92], [1.83, -7.42, 29.92], [-0.91, -1.94, 28.87], [1.83, -9.22, 26.8], [-0.85, -3.8, 25.69], [1.82, -7.53, 23.26], [-0.68, -1.97, 22.61], [1.83, -5.6, 33.01], [4.57, -7.43, 31.92], [1.83, -3.77, 29.92], [-0.91, -12.9, 28.87], [1.82, -5.61, 26.66], [4.52, -7.42, 25.6], [1.82, -3.95, 23.38], [-0.89, -12.89, 22.47]], "relaxed_positions_A": [[3.65, -8.09, 7.31], [-1.83, -4.89, 7.56], [-0.01, -2.78, 8.38], [-1.83, -7.18, 9.48], [-0.01, -5.09, 10.03], [3.65, -9.25, 10.41], [0.0, -0.05, 12.39], [0.0, -4.21, 12.71], [3.66, -9.43, 13.34], [0.0, -6.5, 14.5], [-1.83, -4.41, 15.13], [0.0, -1.27, 15.45], [-0.02, -6.68, 17.4], [-1.94, -3.57, 17.89], [-0.07, -1.5, 18.46], [-1.89, -5.94, 19.47], [-0.02, -3.83, 20.35], [3.54, -7.76, 20.48], [-3.66, -8.09, 7.31], [1.82, -4.89, 7.56], [-1.84, -10.09, 8.38], [1.82, -7.18, 9.48], [3.65, -5.09, 10.03], [-3.66, -9.25, 10.41], [-1.83, -7.35, 12.39], [-1.83, -11.51, 12.71], [-3.66, -9.43, 13.34], [3.66, -6.5, 14.5], [1.83, -4.41, 15.13], [-1.83, -8.57, 15.45], [3.67, -6.68, 17.4], [1.83, -3.51, 17.79], [-1.76, -8.81, 18.46], [1.83, -5.77, 19.51], [-1.82, -11.14, 20.35], [-3.66, -8.07, 20.6], [-0.01, -8.09, 7.31], [-0.0, -12.2, 7.56], [1.82, -10.09, 8.38], [-0.0, -14.48, 9.48], [-3.66, -5.09, 10.03], [-0.0, -9.25, 10.41], [1.83, -7.35, 12.39], [1.83, -11.51, 12.71], [0.0, -9.43, 13.34], [-3.66, -6.5, 14.5], [0.0, -11.72, 15.13], [1.83, -8.57, 15.45], [-3.66, -6.79, 17.43], [0.11, -10.88, 17.89], [1.83, -8.68, 18.37], [0.06, -13.25, 19.47], [1.83, -11.91, 21.23], [0.11, -7.76, 20.48], [-3.66, -9.27, 32.71], [-0.92, -11.1, 31.62], [-3.66, -7.44, 29.62], [-0.92, -9.27, 28.58], [-3.66, -9.25, 26.4], [-1.0, -11.11, 25.58], [-3.66, -7.23, 23.58], [-1.15, -9.28, 22.65], [-3.66, -5.62, 32.71], [-0.92, -7.45, 31.62], [1.83, -11.09, 29.62], [-0.92, -5.62, 28.58], [-3.66, -5.62, 26.58], [-0.87, -7.44, 25.52], [1.83, -10.92, 23.9], [-0.97, -5.6, 22.55], [1.82, -9.27, 32.71], [-0.92, -3.8, 31.62], [1.83, -7.44, 29.62], [-0.92, -1.96, 28.58], [1.83, -9.22, 26.6], [-0.84, -3.81, 25.58], [1.83, -7.51, 23.26], [-0.69, -1.98, 22.65], [1.82, -5.62, 32.71], [4.57, -7.45, 31.62], [1.83, -3.79, 29.62], [-0.92, -12.92, 28.58], [1.83, -5.63, 26.45], [4.53, -7.44, 25.52], [1.83, -3.93, 23.34], [-0.87, -12.9, 22.55]], "largest_force_eV_per_A": 0.044}, "notes_on_the_results": {"warnings": ["NbSb₂ has few states at its Fermi level, which its faces, strain or doping can therefore move, and it's calculated without spin–orbit coupling.", "The joined cell has rearranged, moving an atom of Sb in NbSb₂ by 1.3 Å, and another search could end elsewhere."]}, "run_times": ["structure search with the learned potential PET-MAD and D3 (86 atoms): 93 s on 16 vCPUs (AMD EPYC).", "r²SCAN+rVV10 relaxation of a slab in our DFT code, 3 runs (32 to 86 atoms): 63 to 204 s each on 16 vCPUs (AMD EPYC, Intel Xeon).", "r²SCAN+rVV10 single point of a slab in our DFT code (86 atoms): 338 s on 60 vCPUs (AMD EPYC).", "r²SCAN+rVV10 single point of a slab in our DFT code, 2 runs (32 to 54 atoms): 150 to 189 s each on 16 vCPUs (AMD EPYC)."]}